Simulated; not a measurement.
{"formula": "KCaCeBr6", "space_group": "P-31c", "property": "magnetic ordering temperature, exchange couplings and magnons", "method": {"name": "r²SCAN+U (U = 1 eV on Ce) fit to collinear orders' energies, with a classical Monte Carlo", "program": "The DFT code and UppASD 6.0.2", "known_error": "Our tests had too few crystals with such spins to give its error."}, "notes": ["These values belong to the calculated collinear order, which may well not be the real one, and another order would have others.", "The couplings are from the energies of collinear orders, with the relaxed crystal held. 9 runs were made, in cells of up to 36 atoms. The k-meshes have 9 to 18 points.", "The remaining notes are on the crystal's structure and ground state.", "In our tests on UO₂, CeO₂ and CeF₃, the gap in r²SCAN+U was about 1 to 3 eV too narrow (against the measured gaps in Chen and Kaltsoyannis, J. Phys. Chem. C 126, 11426, 2022; Lukens et al., Chemical Science, 2023; and Itoh et al., Journal of Luminescence, 2009).", "r²SCAN+U can choose the wrong magnetic order, or give one to a crystal that really has none."], "caution": "Some of these results are doubtful; see the notes after them.", "structure": {"cell": {"a": 7.546, "c": 13.989}, "sites": [["K", "2b", 0, 0, 0], ["Ca", "2c", "1/3", "2/3", 0.25], ["Ce", "2d", "2/3", "1/3", 0.25], ["Br", "12i", 0.0027, 0.366, 0.1325]], "relaxed_in": "r²SCAN+U (U = 1 eV on Ce)", "starting_structure": "a calculated one from the Alexandria database"}, "values": {"curie_temperature_K": null}, "ground_state": {"method": "r²SCAN+U", "program": "dft", "energy_above_hull_meV_per_atom": 16, "magnetic_order": "ferromagnetic", "kind_of_order_is_decided_in_this_method": false}, "notes_on_the_results": {"notes": ["The fit is too poor for any of the figures below to be given as a value. Such a misfit comes from couplings of more than two spins, from orbitals that are filled differently in different orders, or from longer couplings than could be fitted.", "They are fitted to E = −Σ J e·e over pairs of unit vectors, so a positive J favours parallel spins. There are 2 couplings, out to 8.2 Å, which take in those of longer bonds. The fit misses the energies by 0.00 meV per spin, where those energies span 0.00 meV per spin. The spins are Ce 1.0 μB, by the orders' net moments. Spin–orbit coupling is left out, and the functional describes the f moments of Ce badly, so what follows may be far from the truth.", "No coupling reaches 0.01 meV, so its spins are as good as free, and there are no values.", "The remaining notes are on the crystal's structure and ground state.", "The magnetic order is undecided, since the lowest states are too close to rank with confidence. The spins lie 7.5 Å or more apart and hardly couple, so they would be paramagnetic at all but the lowest temperatures."]}, "run_times": {"this_property": ["r²SCAN+U single point, 2 runs (18 atoms, 18 k-points, spin-polarised): 49 to 95 s each on 4 vCPUs.", "r²SCAN+U single point, 7 runs (36 atoms, spin-polarised): from 29 s (12 k-points) to 65 s (9 k-points) on 16 vCPUs, summing to 5.6 min.", "Together these used 99 vCPU-minutes."]}}